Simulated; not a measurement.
{"material": "amorphous Si₉₀Zr₁₀ oxide", "nominal_atomic_percent": {"O": 66.67, "Si": 30.0, "Zr": 3.33}, "how_its_cells_were_made": "The learned potential PET-MAD-S 1.6 cooled 6 melts of about 100 atoms (starting temperature 4300 to 4500 K) at 95 to 99 K/ps, with its pressure corrected to DFT's, to 45% of their starting temperature, and then to 300 K in a few ps. VASP, in r²SCAN+rVV10 without spin, then relaxed each glass's atoms and volume at 0 K. Springs kept the hot anions from pairing. So fast a quench leaves more disorder than a real glass has, and the composition may really crystallise or unmix.", "cell": "Number 2 of 6. One cell's values scatter about the glass's.", "atoms_in_the_cell": {"O": 68, "Si": 30, "Zr": 4}, "structure": {"method": "A learned potential's quench, last relaxed in r²SCAN+rVV10 by our DFT code.", "cubic_cell_side_angstrom": 11.388, "positions_angstrom": {"O": [[0.11, 4.62, 0.42], [8.3, 10.18, 0.99], [7.76, 3.88, 3.41], [8.56, 7.56, 2.55], [3.66, 0.91, 11.21], [6.96, 3.86, 0.92], [2.18, 4.1, 1.89], [9.6, 9.16, 6.76], [2.59, 1.49, 8.9], [1.69, 3.82, 4.49], [3.46, 7.68, 1.24], [7.75, 0.37, 8.82], [4.02, 9.62, 2.93], [5.38, 3.21, 2.74], [6.51, 11.02, 2.63], [3.35, 0.58, 6.54], [10.95, 7.19, 3.68], [8.25, 4.11, 5.92], [3.8, 7.83, 7.13], [9.4, 0.68, 10.99], [2.24, 10.11, 1.1], [10.96, 10.28, 0.82], [5.07, 1.16, 4.58], [2.13, 5.63, 10.98], [9.5, 6.09, 6.96], [10.87, 7.86, 8.56], [8.57, 10.06, 4.57], [1.18, 0.19, 10.66], [10.23, 1.09, 8.49], [10.79, 7.28, 0.95], [5.5, 2.59, 10.48], [1.86, 2.83, 10.99], [1.51, 7.78, 5.53], [5.08, 10.1, 5.19], [7.95, 6.47, 4.79], [0.91, 1.42, 6.84], [11.06, 5.6, 9.29], [6.8, 6.25, 7.08], [6.25, 0.26, 0.18], [6.89, 4.72, 9.84], [7.72, 1.7, 4.86], [3.99, 7.62, 4.61], [5.01, 7.39, 9.71], [5.87, 9.06, 0.81], [6.07, 0.33, 6.75], [8.61, 6.7, 9.3], [6.36, 5.89, 2.69], [6.39, 9.51, 8.06], [10.17, 0.2, 5.97], [0.27, 10.39, 7.76], [9.72, 0.6, 2.34], [9.92, 2.72, 4.11], [7.18, 6.76, 0.12], [9.12, 4.95, 11.14], [6.32, 8.31, 3.74], [4.27, 3.65, 4.99], [3.08, 2.02, 3.24], [2.71, 3.21, 6.94], [11.22, 9.58, 4.64], [5.19, 0.27, 9.19], [9.61, 10.03, 9.32], [2.89, 5.64, 6.03], [9.82, 5.3, 2.32], [9.77, 2.91, 1.4], [0.56, 2.12, 2.68], [4.85, 5.09, 0.13], [1.05, 8.78, 10.58], [1.66, 8.51, 3.02]], "Si": [[7.31, 7.03, 3.43], [2.29, 1.36, 10.48], [2.85, 8.94, 2.01], [9.99, 6.45, 8.46], [8.43, 3.13, 4.64], [6.68, 10.39, 1.12], [2.4, 1.69, 7.34], [5.96, 4.05, 11.01], [3.01, 7.24, 5.86], [4.48, 2.52, 3.86], [10.05, 6.91, 2.35], [9.23, 0.23, 9.45], [7.93, 5.82, 10.48], [6.58, 4.26, 2.42], [1.82, 3.04, 3.06], [10.46, 9.34, 8.14], [9.91, 10.06, 5.44], [5.18, 1.02, 10.64], [4.84, 8.87, 4.07], [8.08, 5.73, 6.23], [2.85, 4.11, 5.61], [11.1, 0.47, 7.27], [1.7, 4.26, 0.34], [9.99, 4.43, 0.97], [1.0, 10.15, 0.06], [0.65, 8.25, 4.22], [4.71, 0.2, 5.85], [6.39, 11.1, 8.27], [9.6, 11.13, 0.94], [10.33, 2.08, 2.68]], "Zr": [[0.52, 6.81, 10.72], [7.11, 11.32, 4.41], [5.62, 7.66, 7.95], [5.19, 7.15, 0.26]]}}, "density": {"method": "The volume that VASP's r²SCAN+rVV10 gave after the learned potential's quench.", "known_error": "It was 4% from the measured density (root mean square) in 45 oxide glasses and dense films.", "g_per_cm3": 2.58}, "thermal_conductivity": {"method": "Calculated by the harmonic theory of Allen and Feldman, in r²SCAN+rVV10 without spin, by our plane-wave PAW DFT code. That relaxed the cell's atoms again at its volume, to 0.003 eV/Å, and found its force constants by perturbation theory, at 500 eV and Γ. They were interpolated to 4×4×4 wavevectors, with the long-ranged forces of the Born charges. A mode's diffusivity sums its couplings to the others by the heat flux, and we gave that sum's delta function a Gaussian's standard deviation of 1.4 meV, which is four spacings of the lower half of the modes. The modes have Bose–Einstein statistics, and the structure is frozen at every temperature. Anharmonicity, the long free paths of sound waves, any electrons' heat and a film's interfaces are left out.", "known_error": "It usually reads low, and it failed its check on films. For about 55 bulk oxide glasses at room temperature, it gave a median 0.8 of the measured value, and 0.65 to 1.1 for eight in ten. About a quarter of those were measured as diffusivities, which we multiplied by our own heat capacities. For 19 oxide and nitride films the median was 0.8 too, but that range was 0.5 to 1.6, and it predicted the changes between one laboratory's films no better than assuming none. In–Zn and In–Ga–Zn oxides read 0.45 to 0.75, and no oxide of Hf or Zr could be checked. Other temperatures are nearly unchecked, and the cold values can be much lower still, as Si₃N₄'s was at 100 K.", "at_300_k_w_per_m_k": 0.874, "along_x_y_and_z_at_300_k_w_per_m_k": [0.9, 0.878, 0.843], "by_temperature_w_per_m_k": {"100 K": 0.452, "150 K": 0.615, "200 K": 0.729, "250 K": 0.811, "300 K": 0.874, "400 K": 0.961, "500 K": 1.02, "600 K": 1.05}}, "dielectric_response": {"method": "Perturbation theory in r²SCAN+rVV10 by our DFT code, on a shifted 2×2×2 mesh, with the ions' part from the harmonic modes at Γ. One soft mode can dominate that part in a cell.", "known_error": "These weren't themselves checked against measurements. In 356 oxide cells both constants were a median 2% above those of a method in VASP, whose static constant erred by about 25% against measured oxides. That one was 1.6 to 1.8 times too high for five of nine films with much La or Zr, and only 0.4 to 0.6 of the four highest measured constants, those of Nb₂O₅, SrTa₂O₆, LaLuO₃ and a bismuth borate.", "electronic_dielectric_constant": 2.39, "static_dielectric_constant": 4.95, "mean_born_charges_e": {"O": -1.71, "Si": 3.3, "Zr": 4.3}}, "run_times": ["r²SCAN+rVV10 relaxation, perturbation theory with a field and Allen–Feldman sums in our DFT code (102 atoms): 501 s on 16 vCPUs (AMD EPYC)."]}